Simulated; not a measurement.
{"formula": "VN", "space_group": "Fm-3m", "property": "dilute substitutional solute", "of": {"solute": "Ga"}, "method": {"name": "r²SCAN supercell, relaxed in a fixed cell and corrected for its strain", "program": "dft", "known_error": "In pure non-magnetic metals, plain r²SCAN missed 22 measured heats of solution by 0.13 eV on average and up to 0.5, 32 changes of volume by 0.6 Å³ and up to 3.8, with transition metals' the worst, and 18 bindings with a vacancy by 0.07 eV and up to 0.2, and all three heats at saturation were 0.3 to 0.7 eV too high; no compound was checked; no magnet was checked in this functional."}, "notes": ["Those differ slightly, which adds to the error of any difference between the runs, and can by itself fail a check.", "One atom of Ga took the place of one of V or N in an antiferromagnetic supercell of 88 atoms that repeats every 9.7 Å, and the atoms were relaxed in the fixed cell. Each of two unlike sites was calculated.", "No site between the atoms was calculated. Each relaxation kept its starting symmetry, so a lower form with less would have been missed. Zero-point motion and the entropy of vibrations are left out.", "The remaining notes are on the crystal's structure and ground state.", "A real form can lie above another if it is made at high pressure or temperature. DFT can also misrank two forms, as r²SCAN puts rutile above anatase, and hcp Co above bcc.", "r²SCAN can give a metal moments that are too large, or that the real one lacks, and can choose the wrong order."], "caution": "The crystal's structure or ground state is in some doubt; see the notes after the results.", "structure": {"cell": {"a": 4.148}, "sites": [["V", "4a", 0, 0, 0], ["N", "4b", 0.5, 0.5, 0.5]], "relaxed_in": "r²SCAN", "starting_structure": "a measured one from the Crystallography Open Database"}, "values": {"replaces": "V", "heat_of_solution_from_its_element_eV": 1.26, "chemical_potential_of_the_replaced_atom_for_that_heat_from_its_element_eV": -1.42, "heat_of_solution_at_saturation_eV": 1.54, "change_of_volume_Å3_per_solute_atom": 1.7}, "ground_state": {"method": "r²SCAN", "program": "dft", "energy_above_hull_meV_per_atom": 132, "magnetic_order": "antiferromagnetic"}, "notes_on_the_results": {"notes": ["Its heat of solution on V is 1.26 eV, counted from α-Ga (space group Cmce). That is for the growth of the host that favours the solute most, with a chemical potential, counted from the element at 0 K, of −1.42 eV for V, in equilibrium with N₂ gas at 1000 K and 1 bar. It would be 4.80 eV on N, in the growth that favours each. At saturation the heat on V is 1.54 eV, with chemical potentials, counted from the elements at 0 K, of −0.28 eV for Ga and −1.42 eV for V, in equilibrium with solid GaN from the Materials Project. The higher that is, the less dissolves.", "Relaxing moves the nearest atoms: 6 N by 0.02 Å inwards on average. By the cell's stress and the host's bulk modulus, each atom of Ga would swell the crystal by 1.7 Å³, or 19% of a mean atom's volume. The Ga has next to no moment.", "The remaining notes are on the crystal's structure and ground state.", "The crystal lies 132 meV per atom above another structure of this formula, one from the Materials Project in space group P-6m2.", "In its magnetic order, a distortion strains the crystal by up to 2.0%, which is averaged out in the structure that is given."]}, "run_times": {"this_property": ["Choice of a supercell: 2 s on 16 vCPUs (AMD EPYC).", "r²SCAN single point, 5 runs (spin-polarised): from 24 s (4 atoms, 4,620 k-points) to 10 min (88 atoms, 210 k-points) on 16 vCPUs (AMD EPYC), summing to 19 min.", "r²SCAN relaxation in a fixed cell, 3 runs (88 atoms, 3×3×3 k-mesh, spin-polarised): from 2.1 min (5 steps) to 2.1 min (4 steps) on 16 vCPUs (AMD EPYC), summing to 6.3 min.", "r²SCAN relaxation in a fixed cell, with its SCF unconverged (88 atoms, 3×3×3 k-mesh, spin-polarised, 5 steps): 38 min on 16 vCPUs (AMD EPYC).", "r²SCAN relaxation in a fixed cell (88 atoms, 3×3×3 k-mesh, spin-polarised, 10 steps): 4.4 h on 32 vCPUs (Intel Xeon).", "Together these used 159 vCPU-hours.", "Its runs, timed or not, include those on the perfect crystal, but not any shared ones behind its elements' energies and its competing phases."]}}